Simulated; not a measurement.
{"formula": "C22H28K2O14", "space_group": "P-1", "property": "band gap", "method": {"name": "HSE06, without phonons or spin–orbit coupling, but for the values that name the coupling", "program": "dft", "known_error": "In our tests on 150 semiconductors to which it gave 1 to 4 eV, HSE06 missed the measured gap by 0.3 eV on average, and was up to about 1 eV too narrow in ionic ones."}, "notes": ["Coordinates of k are in the reciprocal axes of the conventional cell."], "structure": {"cell": {"a": 5.901, "b": 8.394, "c": 13.225, "alpha": 105.56, "beta": 98.17, "gamma": 93.51}, "sites": [["K", "2i", 0.2108, 0.0545, 0.4113], ["H", "2i", 0.0295, 0.3341, 0.1693], ["H", "2i", 0.0686, 0.4504, 0.3843], ["H", "2i", 0.2018, 0.2623, 0.6386], ["H", "2i", 0.2364, 0.4525, 0.5493], ["H", "2i", 0.2167, 0.1894, 0.0652], ["H", "2i", 0.2858, 0.8386, 0.2036], ["H", "2i", 0.2943, 0.1065, 0.6702], ["H", "2i", 0.3017, 0.3792, 0.3526], ["H", "2i", 0.308, 0.6706, 0.464], ["H", "2i", 0.3544, 0.5547, 0.2174], ["H", "2i", 0.326, 0.5528, 0.6681], ["H", "2i", 0.3432, 0.8154, 0.5692], ["H", "2i", 0.3577, 0.6114, 0.9037], ["H", "2i", 0.4256, 0.3321, 0.9215], ["C", "2i", -0.0023, 0.5447, 0.8419], ["C", "2i", 0.074, 0.2288, 0.8593], ["C", "2i", 0.1465, 0.7388, 0.1795], ["C", "2i", 0.1192, 0.0566, 0.8551], ["C", "2i", 0.1845, 0.5811, 0.1874], ["C", "2i", 0.216, 0.5141, 0.8826], ["C", "2i", 0.2541, 0.3571, 0.8924], ["C", "2i", 0.3238, 0.031, 0.9275], ["C", "2i", 0.3419, 0.1069, 0.0362], ["C", "2i", 0.4851, 0.9237, 0.8904], ["C", "2i", 0.484, 0.8457, 0.7737], ["O", "2i", -0.0075, 0.9366, 0.7959], ["O", "2i", 0.1839, 0.1409, 0.6208], ["O", "2i", 0.2036, 0.4701, 0.6219], ["O", "2i", 0.2238, 0.4293, 0.4126], ["O", "2i", 0.332, 0.791, 0.4921], ["O", "2i", 0.4329, 0.9309, 0.7105], ["O", "2i", 0.4597, 0.3006, 0.2518]], "relaxed_in": "r²SCAN+rVV10", "starting_structure": "a measured one from the Crystallography Open Database"}, "values": {"band_gap_eV": 3.95, "gap_type": "direct", "valence_top_at": "zone-boundary point k = (0.5, 0.5, −0.5)", "conduction_bottom_at": "zone-boundary point k = (0.5, 0.5, −0.5)", "least_direct_gap_eV": 3.95, "band_gap_with_spin_orbit_eV": 3.95}, "ground_state": {"method": "r²SCAN+rVV10", "program": "dft", "energy_above_hull_meV_per_atom": 125, "band_gap_eV": 2.96, "magnetic_order": "none"}, "notes_on_the_results": {"notes": ["Spin–orbit coupling doesn't change the gap in r²SCAN on this structure, and so is taken not to change HSE06's.", "The remaining notes are on the crystal's structure and ground state.", "Its volume ends 6% smaller than in the measured structure from which it began. The calculation leaves out thermal and zero-point expansion."]}, "run_times": {"this_property": ["HSE06 single point with band energies (66 atoms, 20 k-points, bands at 6 k-points): 47 s on 32 vCPUs (AMD EPYC).", "r²SCAN single point, 2 runs (66 atoms): 13 s (24 k-points) and 24 s (80 k-points) on 16 vCPUs (AMD EPYC).", "r²SCAN single point with band energies, 3 runs (66 atoms, 24 k-points): from 24 s (bands at 45 k-points) to 38 s (bands at 110 k-points) on 16 vCPUs (AMD EPYC), summing to 86 s.", "r²SCAN+SOC single point with band energies (66 atoms, 24 k-points, with a search for the band edges over many further k-points): 76 s on 16 vCPUs (AMD EPYC).", "Together these used 78 vCPU-minutes.", "Of these, the runs added for a study of the band edges with spin–orbit coupling (methods run: r²SCAN, r²SCAN+SOC) used 53 vCPU-minutes.", "A calculation may also rest on runs that weren't added for it."]}}